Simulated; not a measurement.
{"formula": "CeFe2Si2", "space_group": "I4/mmm", "property": "orbital make-up of the electronic states", "method": {"name": "r²SCAN, with Löwdin's projections of the states", "program": "our DFT code", "known_error": "In our tests on 61 crystals, our DFT code and VASP agreed within 0.05 eV on a centre and 1 point on a share nine times in ten, but another choice of orbitals often changes a share by 10 to 60% of itself, and typically moves a centre by 0.1 eV, or by 0.3 for an early metal's d and 0.7 for a metal's p."}, "notes": ["Our DFT code projects the states on free atoms' orbitals, made orthogonal by Löwdin's method, and our own script averages over energy, so counts and shares are approximate.", "A shell's centre is the mean energy of the middle 80% of its filled states, over all its element's atoms, and its marks are the means around their 10% and 90% points. Its count includes its share of the bonds, so a formally empty shell has one too.", "Energies are from the Fermi level, and states are counted down to −12 eV, or −17 for Ce 5d and Si 3p. A shell may have gaps between its marks, so its centre is a mean and needn't be a level. Weight in a distant band can pull a mark far out, and the centre too.", "Densities of states are of both spins, and are converged to about 5%, except beside narrow peaks and in dips. Those at the Fermi level are averaged over about 0.1 eV, so beside a steep edge they take in its tail.", "The rest of the states lies in shells that aren't named, such as most elements' outer s, or in no orbital, as between the atoms. Most metals' empty p shells aren't projected on, so their neighbours' counts and shares take in part of that weight.", "The d shell of Ce is wide enough to take in part of the neighbours' states, so its weight in the filled states and at the Fermi level can be too high.", "These states are calculated without spin–orbit coupling, which would split Ce 4f.", "The remaining notes are on the crystal's structure and ground state.", "r²SCAN leaves the 4f electron of trivalent Ce at the Fermi level, which can make an insulator a metal. A partly filled 4f shell has several states in r²SCAN, and a calculation can end in one that is up to 0.1 eV per atom above the lowest.", "r²SCAN can give a metal moments that are too large, or that the real one lacks, and can choose the wrong order."], "values": {"filled_shells": {"Ce 5d": {"electrons_per_atom": 2.6, "centre_eV": -2.75, "lower_mark_eV": -7.9, "upper_mark_eV": -0.6}, "Ce 4f": {"electrons_per_atom": 1.0, "centre_eV": -0.44, "lower_mark_eV": -2.4, "upper_mark_eV": -0.1}, "Fe 3d": {"electrons_per_atom": 6.7, "centre_eV": -2.72, "lower_mark_eV": -4.4, "upper_mark_eV": -0.7}, "Si 3p": {"electrons_per_atom": 3.0, "centre_eV": -3.08, "lower_mark_eV": -5.8, "upper_mark_eV": -1.0}}, "states_at_the_fermi_level_per_eV_per_atom": 0.53, "mean_states_per_eV_per_atom_in_ranges_from_the_fermi_level": {"−1.5 to 0 eV": 0.87, "−0.3 to 0 eV": 0.72, "0 to 0.3 eV": 0.46, "0 to 1.5 eV": 1.93}, "shares_at_the_fermi_level_percent": {"Ce 4f": 60, "Fe 3d": 19, "Ce 5d": 10, "Si 3p": 8, "the rest": 4}, "states_at_the_fermi_level_per_eV_per_atom_of_its_element": {"Ce 5d": 0.26, "Ce 4f": 1.58, "Fe 3d": 0.25, "Si 3p": 0.1}}, "structure": {"cell": {"a": 3.941, "c": 10.59}, "sites": [["Ce", "2a", 0, 0, 0], ["Fe", "4d", 0, 0.5, 0.25], ["Si", "4e", 0, 0, 0.3832]], "relaxed_in": "r²SCAN", "starting_structure": "a calculated one from the Materials Project"}, "ground_state": {"method": "r²SCAN", "program": "our DFT code", "energy_above_hull_meV_per_atom": 0, "magnetic_order": "ferromagnetic"}, "notes_on_the_results": {"notes": ["Within 1.5 eV of the Fermi level the density of states, per eV and atom and averaged over about 0.1 eV, is highest (3.68) at +1.40 eV. Within 1.5 eV of the Fermi level it is lowest (0.45) at +0.10 eV."]}, "run_times": {"this_property": ["Our DFT code, r²SCAN single point with density of states (5 atoms, 10×10×10 k-mesh, 18×18×18 k-mesh for the density of states, spin-polarised): 24 s on 16 vCPUs (AMD EPYC)."]}}